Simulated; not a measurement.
{"formula": "Y3Mg2VS8", "space_group": "R-3m", "property": "refractive index and optical absorption", "method": {"name": "r²SCAN by independent particles, moved to HSE06's gap, without excitons, local fields, phonons or spin–orbit coupling", "program": "dft", "known_error": "We have no test on magnets, and in our tests on 54 other crystals with direct gaps over 1.2 eV, it missed the refractive index measured below the gap by 3% on average."}, "notes": ["HSE06 can open a false gap in a magnetic chalcogenide, pnictide or intermetallic compound of V, Cr, Fe, Co or Ni that is really a metal, or make a real gap far too wide: in one of our tests three times the measured one.", "The onsets share the error of HSE06's gap. In our tests on 44 magnetic insulators of 3d metals, HSE06 missed the measured gap, mostly an edge of absorption, by 0.7 eV on average, and was usually too wide.", "The remaining notes are on the crystal's structure and ground state.", "r²SCAN can choose the wrong magnetic order, or give one to a crystal that really has none."], "caution": "Some of these results are doubtful; see the notes after them.", "values": {"refractive_index_at_long_wavelengths": 2.24, "electronic_permittivity": 5.02, "refractive_index_at_589_nm": 2.37, "refractive_index_at_589_nm_by_polarisation": {"across c": 2.35, "along c": 2.42}, "birefringence_at_long_wavelengths": 0.066, "birefringence_at_589_nm": 0.136, "abbe_number": null, "onset_of_direct_absorption_at_1_per_μm_eV": 2.39, "onset_above_band_gap_eV": 0.21, "onset_of_direct_absorption_at_10_per_μm_eV": 4.06, "direct_absorption_at_589_nm_per_μm": 0, "efficiency_of_an_ideal_solar_cell_0.5_μm_thick_by_direct_absorption_percent": 12.6}, "structure": {"cell": {"a": 7.77, "c": 18.723}, "sites": [["Y", "9d", 0.5, 0, 0.5], ["Mg", "6c", 0, 0, 0.3749], ["V", "3a", 0, 0, 0], ["S", "6c", 0, 0, 0.2457], ["S", "18h", 0.1541, 0.8459, 0.0778]], "relaxed_in": "r²SCAN", "starting_structure": "a calculated one from the Materials Project"}, "ground_state": {"method": "r²SCAN", "program": "dft", "energy_above_hull_meV_per_atom": 58, "magnetic_order": "antiferromagnetic"}, "notes_on_the_results": {"notes": ["Every transition is moved up by 1.41 eV, which makes the least direct gap 2.18 eV, as in HSE06. That is also its band gap.", "The transition across r²SCAN's least direct gap is forbidden or nearly so: its Kane energy 2|p|²/m is under 0.01 eV. The first transition at that point whose mean Kane energy is 1 eV or more lies 2.24 eV higher.", "Some polarisation reaches 1 per μm at 2.38 eV, and each has done so by 2.64 eV. But they don't all reach it at once until 2.84 eV. By axis, it is first reached at 2.39 eV across c and 2.38 eV along c.", "Up to 9 eV, the mean ε₂, smoothed by 0.1 eV, has peaks of 0.42 at 2.5 eV, 0.89 at 3.3 eV, 5.9 at 5.3 eV and 7.7 at 8.4 eV.", "The mean index rises by 0.0273 from 656 to 486 nm, for an Abbe number of 50.3, which doesn't count, since the crystal absorbs at or near those wavelengths.", "Sunlight (AM1.5G) offers 11.0 mA/cm² above the band gap of 2.18 eV, of which a film 500 nm thick on a mirror, with no reflection at its front, absorbs 7.3. With only the radiative loss of a perfect absorber with that gap, a film's efficiency would be 12.6%. That is as uncertain as the absorption near the edge.", "The shift exceeds the gap that it corrects, so the strength of the absorption near the edge is uncertain. Where that absorption is strong, the index is uncertain too, even at long wavelengths. In a magnet one shift for all transitions is crude, and those within an ion's own shell, which colour many such crystals, are missing. Its magnetic order, with its orbitals, has less symmetry than the given structure, and so adds to any difference between polarisations. Domains, or warmth, would average that part out.", "The order of its spins splits polarisations that the given structure makes alike, so the spread of the onsets is unsure, and the birefringence may owe something to that order.", "The remaining notes are on the crystal's structure and ground state.", "In its magnetic order, a distortion strains the crystal by up to 0.3% and shifts atoms by up to 0.02 Å, which is averaged out in the structure that is given.", "Without a U, the gap in r²SCAN of a compound with moments on an open d shell can be several times too narrow."]}, "run_times": {"this_property": ["HSE06 single point with band energies (28 atoms, 12 k-points, bands at 7 k-points, spin-polarised): 92 s on 32 vCPUs (AMD EPYC).", "r²SCAN single point with independent-particle optics (28 atoms, 64 k-points, 275 bands, k·p interpolation between the k-points, spin-polarised): 2.4 min on 16 vCPUs (AMD EPYC).", "r²SCAN single point with independent-particle optics (28 atoms, 64 k-points, 1 k-point for the optics, 81 empty bands, spin-polarised): 53 s on 16 vCPUs (AMD EPYC).", "Together these used 1.7 vCPU-hours."]}}